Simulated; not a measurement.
{"formula": "TmNiGe", "space_group": "Pnma", "property": "Bader charges", "method": {"name": "r²SCAN, with Bader's analysis of the density", "program": "our DFT code", "known_error": "In our tests on ten compounds of lanthanides with 4f in the core, our DFT code's charge on the lanthanide was 0.03 to 0.08 e higher than VASP's, and no other element's differed by more."}, "notes": ["A Bader charge is not an oxidation state: in a salt it's usually smaller, and in an alloy it also counts how the atoms share the space.", "Our own script averages the atoms' charges, and gives any maximum of the density on a bond between two like atoms of a non-metal or metalloid to those atoms.", "Electrons between the atoms, as in an electride, count as an atom's unless the density has a maximum there.", "The remaining notes are on the crystal's structure and ground state.", "Tm is calculated as trivalent, with its 4f electrons held in the core, so their moment and levels are left out. Its PAW file is pslibrary's, regenerated with an added f projector that was set by agreement with VASP."], "caution": "The crystal's structure or ground state is in some doubt; see the notes after the results.", "structure": {"cell": {"a": 6.778, "b": 4.164, "c": 7.177}, "sites": [["Tm", "4c", 0.0075, 0.25, 0.2076], ["Ni", "4c", 0.3085, 0.25, 0.9193], ["Ge", "4c", 0.1991, 0.25, 0.5896]], "relaxed_in": "r²SCAN", "starting_structure": "a calculated one from the Materials Project"}, "values": {"mean_charges_e": {"Tm": 1.59, "Ni": -0.68, "Ge": -0.91}, "mean_basin_volumes_Å3": {"Tm": 14.8, "Ni": 15.8, "Ge": 20.0}}, "ground_state": {"method": "r²SCAN", "program": "our DFT code", "energy_above_hull_meV_per_atom": 0, "magnetic_order_without_4f_moments": "none"}, "notes_on_the_results": {"notes": ["The remaining notes are on the crystal's structure and ground state.", "Learned potentials relaxed some other structures of this formula and put them higher, and DFT didn't calculate them, so one may still be lower."]}, "run_times": {"this_property": ["Our DFT code, r²SCAN single point with Bader charges (12 atoms, 450 k-points): 16 s on 16 vCPUs (AMD EPYC)."]}}